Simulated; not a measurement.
{"formula": "CaSiN2", "space_group": "Cmce", "property": "electric field gradients and quadrupole couplings", "method": {"name": "r²SCAN", "program": "dft", "known_error": "In our tests on 74 crystals, 83 quadrupole couplings of various elements lay typically 10% from the measured ones, and within 25% four times in five, though small ones can be far off."}, "notes": ["The gradients are for atoms at rest. Vzz is the tensor's principal value of largest size. A coupling is the size of eQVzz/h, for the isotope's tabulated quadrupole moment Q (Stone, IAEA, INDC(NDS)-0833, 2021). A site's number counts its element's sites in the structure's order.", "The remaining notes are on the crystal's structure and ground state.", "The gap in r²SCAN is typically 20 to 30% too narrow, by our tests."], "structure": {"cell": {"a": 5.403, "b": 10.911, "c": 6.81}, "sites": [["Ca", "8f", 0, 0.1761, 0.0711], ["Si", "8f", 0, 0.0612, 0.6425], ["N", "8e", 0.25, 0.3703, 0.25], ["N", "8f", 0, 0.0984, 0.3911]], "relaxed_in": "r²SCAN", "starting_structure": "a calculated one from the Materials Project"}, "values": {"sites": {"Ca": {"Vzz_1e21_V_per_m2": -5.68, "asymmetry": 0.53, "isotope": "43Ca", "quadrupole_coupling_size_MHz": 5.6, "highest_NQR_line_MHz": 1.16}, "Si": {"Vzz_1e21_V_per_m2": 1.87, "asymmetry": 0.5}, "N1": {"Vzz_1e21_V_per_m2": -1.42, "asymmetry": 0.1, "Vzz_axis": "at 86° to its shortest bond (to Si)", "isotope": "14N", "quadrupole_coupling_size_MHz": 0.701, "highest_NQR_line_MHz": 0.543}, "N2": {"Vzz_1e21_V_per_m2": 2.17, "asymmetry": 0.08, "Vzz_axis": "at 30° to its shortest bond (to Si)", "isotope": "14N", "quadrupole_coupling_size_MHz": 1.07, "highest_NQR_line_MHz": 0.824}}}, "ground_state": {"method": "r²SCAN", "program": "dft", "energy_above_hull_meV_per_atom": 67, "magnetic_order": "none"}, "notes_on_the_results": {"notes": ["By Löwdin's projections, N1's p orbital along the axis of Vzz holds 1.58 electrons, and the two across it 1.49 each on average; N2's p orbital along the axis of Vzz holds 1.43 electrons, and the two across it 1.55 each on average. These counts move charge from anions to cations, so they compare only between sites with like neighbours, and to about 0.03 electron. In our tests an imbalance of under 0.2 electron followed the gradient poorly.", "The remaining notes are on the crystal's structure and ground state.", "The crystal lies 67 meV per atom above another structure of this formula, one from our own calculations in space group P2_12_12_1.", "Another structure of this formula, a measured one (COD 4311197) in space group Pbca, lies 53 meV per atom below the crystal."]}, "run_times": {"this_property": ["r²SCAN single point with electric field gradients (16 atoms, 240 k-points): 15 s on 4 vCPUs (Intel Xeon).", "r²SCAN single point (16 atoms, 240 k-points): 25 s on 4 vCPUs (Intel Xeon).", "Together these used 2.7 vCPU-minutes."]}}